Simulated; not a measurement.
{"formula": "Ca3Cu3Ag", "space_group": "C2/m", "property": "electric field gradients and quadrupole couplings", "method": {"name": "r²SCAN", "program": "dft", "known_error": "In our tests on 74 crystals, 83 quadrupole couplings of various elements lay typically 10% from the measured ones, and within 25% four times in five, though small ones can be far off."}, "notes": ["The gradients are for atoms at rest. Vzz is the tensor's principal value of largest size. A coupling is the size of eQVzz/h, for the isotope's tabulated quadrupole moment Q (Stone, IAEA, INDC(NDS)-0833, 2021). A site's number counts its element's sites in the structure's order."], "caution": "Some of these results are doubtful; see the notes after them.", "values": {"sites": {"Ca1": {"Vzz_1e21_V_per_m2": 1.22, "asymmetry": 0.55, "isotope": "43Ca", "quadrupole_coupling_size_MHz": 1.2, "highest_NQR_line_MHz": 0.25}, "Ca2": {"Vzz_1e21_V_per_m2": -1.0, "asymmetry": 0.45, "isotope": "43Ca", "quadrupole_coupling_size_MHz": 0.985, "highest_NQR_line_MHz": 0.207}, "Ca3": {"Vzz_1e21_V_per_m2": 0.84, "asymmetry": 0.1, "isotope": "43Ca", "quadrupole_coupling_size_MHz": 0.833, "highest_NQR_line_MHz": 0.178}, "Cu1": {"Vzz_1e21_V_per_m2": 2.75, "asymmetry": 0.91, "Vzz_axis": "along c", "isotope": "63Cu", "quadrupole_coupling_size_MHz": 14.6, "highest_NQR_line_MHz": 8.26}, "Cu2": {"Vzz_1e21_V_per_m2": -2.4, "asymmetry": 0.99, "isotope": "63Cu", "quadrupole_coupling_size_MHz": 12.8, "highest_NQR_line_MHz": 7.35}, "Cu3": {"Vzz_1e21_V_per_m2": -3.04, "asymmetry": 0.68, "Vzz_axis": "at 37° to its shortest bond (to Cu)", "isotope": "63Cu", "quadrupole_coupling_size_MHz": 16.1, "highest_NQR_line_MHz": 8.67}, "Ag": {"Vzz_1e21_V_per_m2": -2.88, "asymmetry": 0.99}}}, "structure": {"cell": {"a": 10.76, "b": 4.287, "c": 14.468, "beta": 109.86}, "sites": [["Ca", "4i", 0.0317, 0, 0.3845], ["Ca", "4i", 0.1075, 0, 0.924], ["Ca", "4i", 0.2463, 0, 0.2315], ["Cu", "4i", 0.3809, 0, 0.4615], ["Cu", "4i", 0.4076, 0, 0.9231], ["Cu", "4i", 0.4574, 0, 0.7727], ["Ag", "4i", 0.2586, 0, 0.6021]], "relaxed_in": "r²SCAN", "starting_structure": "a calculated one from the Alexandria database"}, "ground_state": {"method": "r²SCAN", "program": "dft", "energy_above_hull_meV_per_atom": 39, "magnetic_order": "none"}, "notes_on_the_results": {"notes": ["By Löwdin's projections, Cu1's d orbitals hold 9.81 electrons, and dxy + dx²−y² − (dxz + dyz)/2 − dz² is −0.01, with z along the axis of Vzz; Cu2's d orbitals hold 9.79 electrons, and dxy + dx²−y² − (dxz + dyz)/2 − dz² is 0.00, with z along the axis of Vzz; Cu3's d orbitals hold 9.80 electrons, and dxy + dx²−y² − (dxz + dyz)/2 − dz² is 0.00, with z along the axis of Vzz. These counts move charge from anions to cations, so they compare only between sites with like neighbours, and to about 0.03 electron. A positive imbalance makes Vzz more positive, but uneven p orbitals, which aren't counted, often outweigh it.", "At Ca1, Ca2, Ca3 and Ag, a coarser mesh of k-points may change the gradient by up to a quarter, or by 0.04 × 10²¹ V/m² where it is small.", "Where the asymmetry is near 1, Vzz's sign and axis say little."]}, "run_times": {"this_property": ["r²SCAN single point with electric field gradients, 2 runs (14 atoms): 18 s (288 k-points) and 44 s (735 k-points) on 16 vCPUs (AMD EPYC).", "r²SCAN single point (14 atoms, 288 k-points): 27 s on 16 vCPUs (AMD EPYC).", "Together these used 24 vCPU-minutes."]}}